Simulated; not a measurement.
{"formula": "C14H16F2N2O3", "space_group": "P-1", "property": "electric field gradients and quadrupole couplings", "method": {"name": "r²SCAN+rVV10", "program": "dft", "known_error": "In our tests on 74 crystals, 83 quadrupole couplings of various elements lay typically 10% from the measured ones, and within 25% four times in five, though small ones can be far off."}, "notes": ["The gradients are for atoms at rest. Vzz is the tensor's principal value of largest size. A coupling is the size of eQVzz/h, for the isotope's tabulated quadrupole moment Q (Stone, IAEA, INDC(NDS)-0833, 2021). A site's number counts its element's sites in the structure's order.", "Our tests had no ²H, and no ¹⁴N in a molecule. Where water or a CH₃, NH₃ or NH₄ group turns, a measured coupling is an average, and can be far smaller.", "The remaining notes are on the crystal's structure and ground state.", "In a crystal of molecules, the gap in r²SCAN+rVV10 was typically 35 to 45% narrower than by G₀W₀ in our tests."], "caution": "Some of these results are doubtful; see the notes after them.", "values": {"sites": {"C1": {"Vzz_1e21_V_per_m2": 3.5, "asymmetry": 0.6}, "C2": {"Vzz_1e21_V_per_m2": 3.14, "asymmetry": 0.44}, "C3": {"Vzz_1e21_V_per_m2": -1.01, "asymmetry": 0.31}, "C4": {"Vzz_1e21_V_per_m2": 0.77, "asymmetry": 0.83}, "C5": {"Vzz_1e21_V_per_m2": 2.95, "asymmetry": 0.23}, "C6": {"Vzz_1e21_V_per_m2": -3.54, "asymmetry": 0.99}, "C7": {"Vzz_1e21_V_per_m2": 2.38, "asymmetry": 0.13}, "C8": {"Vzz_1e21_V_per_m2": -4.36, "asymmetry": 0.85}, "C9": {"Vzz_1e21_V_per_m2": 5.21, "asymmetry": 0.1}, "C10": {"Vzz_1e21_V_per_m2": 3.0, "asymmetry": 0.2}, "C11": {"Vzz_1e21_V_per_m2": 0.89, "asymmetry": 0.59}, "C12": {"Vzz_1e21_V_per_m2": -4.31, "asymmetry": 0.87}, "C13": {"Vzz_1e21_V_per_m2": 0.65, "asymmetry": 0.29}, "C14": {"Vzz_1e21_V_per_m2": -2.37, "asymmetry": 0.97}, "H1": {"Vzz_1e21_V_per_m2": 2.7, "asymmetry": 0.05, "isotope": "2H", "quadrupole_coupling_size_MHz": 0.187, "highest_NQR_line_MHz": 0.142}, "H2": {"Vzz_1e21_V_per_m2": 2.58, "asymmetry": 0.02, "isotope": "2H", "quadrupole_coupling_size_MHz": 0.178, "highest_NQR_line_MHz": 0.135}, "H3": {"Vzz_1e21_V_per_m2": 2.74, "asymmetry": 0.1, "isotope": "2H", "quadrupole_coupling_size_MHz": 0.19, "highest_NQR_line_MHz": 0.147}, "H4": {"Vzz_1e21_V_per_m2": 2.7, "asymmetry": 0.06, "isotope": "2H", "quadrupole_coupling_size_MHz": 0.187, "highest_NQR_line_MHz": 0.143}, "H5": {"Vzz_1e21_V_per_m2": 2.76, "asymmetry": 0.04, "isotope": "2H", "quadrupole_coupling_size_MHz": 0.191, "highest_NQR_line_MHz": 0.145}, "H6": {"Vzz_1e21_V_per_m2": 2.76, "asymmetry": 0.03, "isotope": "2H", "quadrupole_coupling_size_MHz": 0.191, "highest_NQR_line_MHz": 0.145}, "H7": {"Vzz_1e21_V_per_m2": 2.68, "asymmetry": 0.07, "isotope": "2H", "quadrupole_coupling_size_MHz": 0.185, "highest_NQR_line_MHz": 0.142}, "H8": {"Vzz_1e21_V_per_m2": 2.78, "asymmetry": 0.1, "isotope": "2H", "quadrupole_coupling_size_MHz": 0.192, "highest_NQR_line_MHz": 0.149}, "H9": {"Vzz_1e21_V_per_m2": 2.77, "asymmetry": 0.1, "isotope": "2H", "quadrupole_coupling_size_MHz": 0.191, "highest_NQR_line_MHz": 0.148}, "H10": {"Vzz_1e21_V_per_m2": 2.7, "asymmetry": 0.03, "isotope": "2H", "quadrupole_coupling_size_MHz": 0.187, "highest_NQR_line_MHz": 0.142}, "H11": {"Vzz_1e21_V_per_m2": 2.76, "asymmetry": 0.1, "isotope": "2H", "quadrupole_coupling_size_MHz": 0.191, "highest_NQR_line_MHz": 0.148}, "H12": {"Vzz_1e21_V_per_m2": 2.94, "asymmetry": 0.1, "isotope": "2H", "quadrupole_coupling_size_MHz": 0.203, "highest_NQR_line_MHz": 0.158}, "H13": {"Vzz_1e21_V_per_m2": 2.71, "asymmetry": 0.06, "isotope": "2H", "quadrupole_coupling_size_MHz": 0.187, "highest_NQR_line_MHz": 0.143}, "H14": {"Vzz_1e21_V_per_m2": 2.71, "asymmetry": 0.11, "isotope": "2H", "quadrupole_coupling_size_MHz": 0.187, "highest_NQR_line_MHz": 0.146}, "H15": {"Vzz_1e21_V_per_m2": 2.64, "asymmetry": 0.07, "isotope": "2H", "quadrupole_coupling_size_MHz": 0.182, "highest_NQR_line_MHz": 0.14}, "H16": {"Vzz_1e21_V_per_m2": 2.88, "asymmetry": 0.12, "isotope": "2H", "quadrupole_coupling_size_MHz": 0.199, "highest_NQR_line_MHz": 0.155}, "O1": {"Vzz_1e21_V_per_m2": -14.3, "asymmetry": 0.25, "isotope": "17O", "quadrupole_coupling_size_MHz": 8.84, "highest_NQR_line_MHz": 2.62}, "O2": {"Vzz_1e21_V_per_m2": 15.2, "asymmetry": 0.39, "isotope": "17O", "quadrupole_coupling_size_MHz": 9.38, "highest_NQR_line_MHz": 2.74}, "O3": {"Vzz_1e21_V_per_m2": -15.3, "asymmetry": 0.07, "isotope": "17O", "quadrupole_coupling_size_MHz": 9.48, "highest_NQR_line_MHz": 2.84}, "N1": {"Vzz_1e21_V_per_m2": -9.29, "asymmetry": 0.16, "Vzz_axis": "at 86° to its shortest bond (to C)", "isotope": "14N", "quadrupole_coupling_size_MHz": 4.59, "highest_NQR_line_MHz": 3.63}, "N2": {"Vzz_1e21_V_per_m2": -10.7, "asymmetry": 0.01, "Vzz_axis": "at 81° to its shortest bond (to C)", "isotope": "14N", "quadrupole_coupling_size_MHz": 5.28, "highest_NQR_line_MHz": 3.97}, "F1": {"Vzz_1e21_V_per_m2": 27.5, "asymmetry": 0.17}, "F2": {"Vzz_1e21_V_per_m2": 27.5, "asymmetry": 0.17}}}, "structure": {"cell": {"a": 8.396, "b": 8.479, "c": 9.628, "alpha": 104.17, "beta": 96.19, "gamma": 98.45}, "sites": [["C", "2i", 0.0034, 0.0567, 0.2094], ["C", "2i", 0.0736, 0.7939, 0.202], ["C", "2i", 0.0808, 0.2335, 0.9102], ["C", "2i", 0.1398, 0.0682, 0.8805], ["C", "2i", 0.1717, 0.5888, 0.4725], ["C", "2i", 0.213, 0.3717, 0.9053], ["C", "2i", 0.2664, 0.0588, 0.3398], ["C", "2i", 0.267, 0.1542, 0.48], ["C", "2i", 0.2826, 0.6459, 0.8964], ["C", "2i", 0.3272, 0.5135, 0.2703], ["C", "2i", 0.4024, 0.2558, 0.5667], ["C", "2i", 0.418, 0.0695, 0.2927], ["C", "2i", 0.4411, 0.8327, 0.626], ["C", "2i", 0.447, 0.734, 0.4859], ["H", "2i", 0.0484, 0.7472, 0.2948], ["H", "2i", 0.0465, 0.2645, 1.0189], ["H", "2i", 0.0773, 0.5052, 0.3904], ["H", "2i", 0.1233, 0.6979, 0.5233], ["H", "2i", 0.1706, 0.737, 0.1554], ["H", "2i", 0.182, 0.0334, 0.9781], ["H", "2i", 0.2023, 0.525, 0.5557], ["H", "2i", 0.2057, 0.4533, 0.215], ["H", "2i", 0.218, 0.7457, 0.888], ["H", "2i", 0.2415, 0.0701, 0.8183], ["H", "2i", 0.3431, 0.6104, 0.8019], ["H", "2i", 0.3296, 0.8316, 0.6725], ["H", "2i", 0.3908, 0.5749, 0.1997], ["H", "2i", 0.373, 0.6778, 0.9934], ["H", "2i", 0.3935, 0.417, 0.2911], ["H", "2i", 0.3902, 0.3245, 0.674], ["O", "2i", 0.0139, 0.2072, 0.2438], ["O", "2i", 0.1573, 0.51, 0.8992], ["O", "2i", 0.3553, 0.3601, 0.9079], ["N", "2i", 0.1215, 0.9741, 0.2476], ["N", "2i", 0.3111, 0.6313, 0.4033], ["F", "2i", 0.1248, 0.1479, 0.5331], ["F", "2i", 0.4248, -0.0188, 0.1571]], "relaxed_in": "r²SCAN+rVV10", "starting_structure": "a measured one from the Crystallography Open Database"}, "ground_state": {"method": "r²SCAN+rVV10", "program": "dft", "energy_above_hull_meV_per_atom": 259, "magnetic_order": "none"}, "notes_on_the_results": {"notes": ["By Löwdin's projections, N1's p orbital along the axis of Vzz holds 1.60 electrons, and the two across it 1.17 each on average; N2's p orbital along the axis of Vzz holds 1.63 electrons, and the two across it 1.15 each on average. These counts move charge from anions to cations, so they compare only between sites with like neighbours, and to about 0.03 electron. In our tests such counts followed large changes of a gradient, but not always those of about 10%.", "Where the asymmetry is near 1, Vzz's sign and axis say little.", "The remaining notes are on the crystal's structure and ground state.", "Its volume ends 8% smaller and its cell's c ends 9% shorter than in the measured structure from which it began. The calculation leaves out thermal and zero-point expansion."]}, "run_times": {"this_property": ["r²SCAN+rVV10 single point with electric field gradients (74 atoms, 72 k-points): 48 s on 16 vCPUs (Intel Xeon).", "r²SCAN+rVV10 single point (74 atoms, 72 k-points): 61 s on 16 vCPUs (Intel Xeon).", "Together these used 29 vCPU-minutes."]}}